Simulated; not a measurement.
{"formula": "CsBF4", "space_group": "Pnma", "property": "point defect", "of": {"defect": "K on Cs's site"}, "method": {"name": "HSE06 supercell at one k-point, with the atoms held where r²SCAN left them after a search in PBEsol, and corrected for its size", "program": "VASP 6.6.1, with our DFT code for the band gap and the permittivities, and pydefect 0.10.1 for the correction"}, "notes": ["Charges from +2 to −2 were calculated, in a supercell of 48 atoms whose images lie 9.5 Å apart. There, at one mean-value k-point, away from Γ, VASP relaxed 16 defect structures with PBEsol, and then, with r²SCAN, the best at each charge that the defect held. A relaxation stops, often at its first step in the second functional, once it is predicted to gain under 4 meV more in the first or 8 meV in the second, and that gain is counted. One that runs out of steps may have up to 50 meV left. The size correction (after Kumagai and Oba) uses a static permittivity of 4.2 to 5.4 by axis.", "An electron that might trap itself beside it wasn't sought.", "The remaining notes are on the crystal's structure and ground state.", "The gap of a halide in r²SCAN is typically 25 to 35% too narrow, by our tests."], "caution": "Some of these results are doubtful; see the notes after them.", "structure": {"cell": {"a": 9.73, "b": 5.702, "c": 7.653}, "sites": [["Cs", "4c", 0.1967, 0.25, 0.1559], ["B", "4c", 0.0406, 0.25, 0.7047], ["F", "4c", 0.1237, 0.25, 0.556], ["F", "4c", 0.4013, 0.25, 0.8405], ["F", "8d", 0.0693, 0.0494, 0.806]], "relaxed_in": "r²SCAN", "starting_structure": "a measured one from the Crystallography Open Database"}, "values": {"stable_charges": null, "transition_levels": null}, "ground_state": {"method": "r²SCAN", "program": "our DFT code", "energy_above_hull_meV_per_atom": 0, "magnetic_order": "none"}, "notes_on_the_results": {"notes": ["VASP then ran HSE06 on three of the defect's structures and on the perfect cell, with the atoms held. Those are the states that were stable in r²SCAN or might become so, and the hybrid hasn't tested any other charge. The valence-band top is the perfect cell's highest level, moved by r²SCAN's step from its k-point to the true top, and the gap of 10.0 eV is HSE06's by our DFT code.", "Its levels in HSE06 aren't settled, since the study in r²SCAN, with self-interaction taken out, traps a hole on it, and the hybrid binds it less than that study does, and by under 0.6 eV if at all, on a structure from that study.", "Counting from the valence-band top, the study from r²SCAN's energies, in the same gap, has (+1/0) at 2.05 eV. That study's energy at a charge of +1 isn't plain r²SCAN's, whose self-interaction tends to spread a carrier. The trapped hole's energy is taken from its orbital, as calculated in the same structure without that carrier. Not all of that study's levels are settled.", "These further numbers aren't settled. By HSE06's own states, at +1, 0 and −1, (+1/0) lies 0.29 eV above the valence-band top.", "The remaining notes are on the crystal's structure and ground state.", "Learned potentials relaxed some other structures of this formula and put them higher, and DFT didn't calculate them, so one may still be lower."], "on_the_method": {"known_error": "This sort of defect wasn't checked systematically, but donors' levels deeper than 0.1 eV were 0.3 eV from measured ones on average, and anion vacancies' 0.5 eV."}}, "run_times": {"this_property": ["Our DFT code, r²SCAN single point (24 atoms, 24 k-points): 24 s on 4 vCPUs (Intel Xeon).", "Our DFT code, HSE06 single point (24 atoms, 18 k-points): 45 s on 16 vCPUs (AMD EPYC).", "Our DFT code, r²SCAN single point with band energies (24 atoms, 54 k-points, bands at 4 k-points): 34 s on 4 vCPUs (Intel Xeon).", "Our DFT code, r²SCAN DFPT Γ-point phonons, permittivity and Born charges with their ground state (24 atoms, 24 k-points, further k-points of its own for the field's response): 32 s on 16 vCPUs (AMD EPYC).", "pydefect, finite-size charge corrections, 24 runs: 2 to 3 s each on 4 vCPUs, summing to 54 s.", "Its runs, timed or not, include those on the perfect crystal, and the semilocal search for the defect's structures."]}}